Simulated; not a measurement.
{"material": "amorphous SiO₂/largely crystalline HfO₂ with an oxide layer of 50% Hg and 50% Sc", "family": "dipole layers between amorphous silica and largely crystalline hafnia", "design": {"dopant": "Sc", "codopant": "Hg", "share": 50}, "added_cations_1e14_per_cm2": {"Hg": 3.63, "Sc": 3.63}, "method": "Learned potentials made this structure. NEP89 quenched the two films, and PET-MAD relaxed them, and then, with every mass set to 25 u, melted the middle of the stack at 5000 K, held it at 3200 K for 4.5 ps, cooled it to 1400 K in 9 ps and then to 100 K, and relaxed it. r²SCAN at 500 eV (PAW, Γ point, dipole correction) then relaxed it for up to 12 steps, towards 0.12 eV/Å. Atoms tagged 0 stayed where the potentials put them, and those tagged 2 moved as one body. The undoped stacks' and crystalline oxides' values were calculated beforehand in the DFT code, with the same PAW files. A threshold shift is the vacuum step of a blank, which is the same stack with a layer of HfO₂, less this stack's.", "check_against_measurements": "This method missed its check: for six elements, differences between mean shifts were 0.32 V off, where 0.25 was allowed and predicting no change gives 0.44. That supports a large change's direction, and not its size. The other quantities are unchecked. No measured shift was compared for Hg. Measured with Sc alone, in other stacks: −0.05 V for a whole film of its oxide, with fixed charge taken out (Adachi et al., ECS Transactions 11(4), 157, 2007).", "limits": "There is no silicon channel, gate metal or fixed charge, and the layer was put at the interface by hand. The potentials have no explicit long-range electrostatics. PET-MAD's energies favour large dipoles more than r²SCAN's do, so it probably exaggerates differences between layers. The slab's free faces can set its gap. The melt's height is fixed by an assumed volume for each oxide, which the added thickness mostly repeats.", "note": "This is one small glass. Its step scatters from glass to glass by 0.6 to 1.2 V, depending on the layer, so only the mean of many is a prediction. A state's shares are as the DFT code divides it among the atoms, and another division would give other shares.", "zero_of_the_shifts": "The blank only adds HfO₂ to HfO₂, which should shift nothing, yet its vacuum step lies 0.26 ± 0.05 V from that of the stack with no layer, for an unknown cause. So the zero of these shifts is unsure by about that much, and those from the blank were mostly more negative than the measured ones.", "left_out_of_the_mean_because": "the gap was under 0.2 eV", "r2SCAN": {"vacuum_step_hafnia_less_silica_eV": -1.613, "slab_gap_eV": 0.011, "highest_filled_state_shares": {"Si": 0.02, "O": 0.95, "Hf": 0.01, "Sc": 0.01, "Hg": 0.01}, "lowest_empty_state_shares": {"Si": 0.01, "O": 0.89, "Hf": 0.03, "Sc": 0.0, "Hg": 0.07}, "threshold_shift_V": 0.105, "largest_force_left_eV_per_angstrom": 0.101, "dopants": {"Hg": {"effective_coordination_number": 2.17, "oxygen_bond_angstrom": 2.169, "share_of_its_oxygens_on_Si": 0.56, "share_of_its_oxygens_on_Hf": 0.67}, "Sc": {"effective_coordination_number": 4.63, "oxygen_bond_angstrom": 2.072, "share_of_its_oxygens_on_Si": 0.67, "share_of_its_oxygens_on_Hf": 0.33}}, "Si_O_Si_bridges": 40, "oxygens_on_one_Si": 16, "O_O_bonds": 0}, "structure_from_the_learned_potentials": {"cell_angstrom": [10.5, 10.5, 29.0], "elements": "Si O O O O O O Si O Si O O Si O Si Si O O O O O O O Si O Si Si Si O Si O O Si O Si O O O Si Si O O O O O O Si Si O O O O O O Si Si O O O O O Si Si O O O O Si O Si O Si O Hf Hf O Hf Hf Hf O O Hf Hf O O Hf Hf O Hf O O O O O O O Hf O Hf Hf O O O Hf O O O O O O Hf O O Hf O O O Hf O O O Hf O O O Hf O Hf O O O O O O O Hf Hf O Hf Hf O O O O Sc Sc Hg Hg O Hg O O O Hg O O O O O O Sc Sc", "tags": "000101010101000101100110101010011100000101101001111000110010110010111110122221212221221211212122211112212211221111111222222112211121212112212111111111111111111111", "positions_angstrom": [[4.192, 7.309, 6.278], [10.113, 2.678, 6.954], [5.676, 0.878, 5.156], [6.293, 1.489, 12.048], [7.445, 2.252, 6.661], [4.04, 7.373, 12.845], [2.158, 2.069, 6.432], [5.291, 8.019, 12.055], [2.629, 6.923, 6.05], [3.425, 2.48, 14.548], [1.363, 6.406, 8.378], [2.543, 5.626, 10.647], [7.486, 5.762, 8.612], [6.693, 7.176, 8.499], [5.198, 10.013, 5.975], [9.13, 0.166, 9.609], [8.448, 8.192, 6.411], [7.721, 5.435, 10.143], [7.035, 4.098, 12.107], [10.499, 6.681, 6.011], [5.989, 3.708, 5.288], [3.811, 3.31, 9.92], [1.948, 8.212, 10.312], [3.377, 1.341, 7.228], [8.877, 5.826, 12.542], [1.363, 6.176, 6.751], [8.388, 9.778, 15.224], [5.959, 2.256, 6.038], [5.577, 9.506, 12.678], [1.162, 3.162, 7.114], [6.44, 9.789, 6.996], [8.654, 10.388, 11.153], [1.491, 6.722, 9.943], [0.223, 0.0, 9.571], [8.837, 1.728, 7.258], [5.156, 6.067, 5.918], [8.263, 9.516, 8.814], [6.666, 4.734, 7.658], [5.213, 7.354, 9.116], [7.308, 2.608, 12.734], [4.788, 8.552, 5.372], [4.417, 1.328, 13.828], [4.86, 5.777, 9.483], [4.737, 2.256, 7.138], [3.71, 0.342, 11.436], [1.644, 3.34, 8.67], [6.424, 5.077, 6.064], [9.481, 9.659, 12.352], [9.816, 10.356, 15.672], [6.038, 9.64, 18.186], [8.922, 2.291, 12.781], [8.926, 6.031, 7.929], [8.643, 1.626, 8.866], [3.774, 10.405, 6.644], [4.965, 0.553, 12.429], [7.488, 5.593, 11.734], [4.245, 7.67, 7.875], [7.83, 5.786, 5.563], [5.064, 8.255, 10.427], [1.404, 4.589, 6.427], [0.979, 6.131, 13.128], [10.268, 6.578, 12.165], [8.938, 6.659, 6.418], [8.978, 0.225, 6.646], [9.97, 8.16, 12.1], [2.813, 1.052, 8.725], [0.103, 6.237, 10.611], [2.481, 2.414, 9.683], [1.614, 2.028, 10.981], [3.997, 4.832, 10.451], [6.545, 6.899, 12.098], [8.029, 9.513, 7.204], [4.21, 2.498, 16.045], [9.566, 1.544, 23.418], [4.318, 9.377, 22.316], [0.819, 7.938, 23.841], [6.067, 1.542, 23.418], [0.848, 3.076, 18.564], [9.566, 6.793, 23.416], [4.313, 9.642, 20.186], [2.568, 8.261, 22.024], [7.816, 9.38, 22.32], [2.567, 6.79, 23.414], [4.302, 4.354, 20.14], [0.814, 5.498, 23.783], [0.817, 4.127, 22.315], [9.6, 5.78, 19.727], [7.812, 5.5, 23.79], [2.562, 0.501, 19.689], [0.839, 9.611, 20.201], [7.818, 2.692, 23.844], [8.494, 9.521, 13.627], [6.067, 3.013, 22.028], [6.014, 4.324, 18.216], [7.818, 7.942, 23.844], [4.316, 7.939, 23.842], [7.815, 4.13, 22.318], [7.938, 6.93, 19.657], [7.685, 8.462, 18.326], [6.02, 0.486, 19.683], [7.762, 1.612, 19.879], [2.567, 3.01, 22.023], [4.315, 2.689, 23.842], [6.262, 1.88, 15.9], [7.812, 0.251, 23.792], [9.555, 0.291, 21.833], [8.06, 8.43, 16.15], [7.806, 2.92, 16.503], [0.819, 2.689, 23.842], [2.562, 0.286, 21.832], [2.619, 5.784, 19.686], [2.524, 9.638, 18.206], [4.356, 6.875, 19.971], [4.218, 3.082, 18.417], [0.846, 4.385, 20.182], [9.517, 4.345, 18.363], [2.566, 7.15, 18.14], [0.817, 9.377, 22.316], [9.566, 8.265, 22.028], [6.062, 0.29, 21.832], [0.814, 0.248, 23.785], [4.317, 4.128, 22.315], [2.564, 5.536, 21.831], [0.777, 3.516, 16.363], [5.962, 1.818, 18.002], [6.067, 6.79, 23.417], [6.061, 5.539, 21.83], [6.072, 5.762, 19.616], [4.31, 1.672, 19.897], [9.573, 9.448, 18.344], [4.317, 0.248, 23.788], [0.816, 1.609, 20.033], [6.068, 8.263, 22.029], [7.746, 9.607, 20.146], [9.554, 5.54, 21.831], [7.828, 3.106, 18.477], [9.558, 0.466, 19.708], [9.566, 3.014, 22.028], [2.567, 1.541, 23.415], [0.915, 8.36, 18.552], [4.316, 5.497, 23.787], [2.493, 1.899, 18.174], [7.78, 4.44, 20.199], [0.807, 6.93, 20.002], [0.479, 1.946, 12.667], [1.863, 10.157, 10.704], [5.492, 4.93, 14.47], [10.281, 1.804, 15.803], [4.458, 4.8, 11.957], [0.164, 5.46, 16.48], [2.578, 4.396, 18.228], [6.036, 7.14, 18.035], [0.413, 10.485, 12.456], [6.877, 6.812, 15.415], [3.502, 4.092, 14.173], [1.895, 2.092, 14.12], [7.087, 0.196, 15.473], [10.016, 6.968, 17.725], [6.652, 2.862, 14.206], [9.638, 1.857, 18.226], [2.955, 5.737, 12.896], [4.294, 8.326, 18.572]]}, "structure_after_r2SCAN": {"cell_angstrom": [10.5, 10.5, 29.0], "elements": "Si O O O O O O Si O Si O O Si O Si Si O O O O O O O Si O Si Si Si O Si O O Si O Si O O O Si Si O O O O O O Si Si O O O O O O Si Si O O O O O Si Si O O O O Si O Si O Si O Hf Hf O Hf Hf Hf O O Hf Hf O O Hf Hf O Hf O O O O O O O Hf O Hf Hf O O O Hf O O O O O O Hf O O Hf O O O Hf O O O Hf O O O Hf O Hf O O O O O O O Hf Hf O Hf Hf O O O O Sc Sc Hg Hg O Hg O O O Hg O O O O O O Sc Sc", "tags": "000101010101000101100110101010011100000101101001111000110010110010111110122221212221221211212122211112212211221111111222222112211121212112212111111111111111111111", "positions_angstrom": [[4.192, 7.309, 6.278], [10.113, 2.678, 6.954], [5.676, 0.878, 5.156], [6.209, 1.509, 12.084], [7.445, 2.252, 6.661], [3.977, 7.418, 12.819], [2.158, 2.069, 6.432], [5.249, 8.031, 12.039], [2.629, 6.923, 6.05], [3.243, 2.488, 14.499], [1.363, 6.406, 8.378], [2.489, 5.62, 10.67], [7.486, 5.762, 8.612], [6.693, 7.176, 8.499], [5.198, 10.013, 5.975], [9.085, 0.181, 9.607], [8.448, 8.192, 6.411], [7.67, 5.417, 10.154], [6.964, 4.11, 12.146], [10.499, 6.681, 6.011], [5.989, 3.708, 5.288], [3.761, 3.302, 10.012], [1.87, 8.191, 10.353], [3.377, 1.341, 7.228], [8.82, 5.83, 12.543], [1.363, 6.176, 6.751], [8.128, 9.822, 15.175], [5.959, 2.256, 6.038], [5.519, 9.523, 12.677], [1.162, 3.162, 7.114], [6.44, 9.789, 6.996], [8.584, 10.464, 11.15], [1.434, 6.702, 9.94], [0.182, -0.01, 9.591], [8.837, 1.728, 7.258], [5.156, 6.067, 5.918], [8.263, 9.516, 8.814], [6.666, 4.734, 7.658], [5.213, 7.354, 9.116], [7.215, 2.626, 12.773], [4.788, 8.552, 5.372], [4.291, 1.346, 13.823], [4.819, 5.786, 9.5], [4.737, 2.256, 7.138], [3.646, 0.342, 11.458], [1.644, 3.34, 8.67], [6.424, 5.077, 6.064], [9.374, 9.668, 12.332], [9.459, 10.543, 15.701], [5.842, 9.684, 18.159], [8.821, 2.293, 12.864], [8.926, 6.031, 7.929], [8.643, 1.626, 8.866], [3.774, 10.405, 6.644], [4.901, 0.555, 12.451], [7.428, 5.6, 11.738], [4.245, 7.67, 7.875], [7.83, 5.786, 5.563], [5.045, 8.269, 10.419], [1.404, 4.589, 6.427], [0.902, 6.233, 13.096], [10.178, 6.611, 12.122], [8.938, 6.659, 6.418], [8.978, 0.225, 6.646], [9.816, 8.175, 11.988], [2.813, 1.052, 8.725], [0.039, 6.21, 10.59], [2.453, 2.393, 9.686], [1.56, 1.975, 10.97], [3.954, 4.847, 10.462], [6.492, 6.91, 12.104], [8.029, 9.513, 7.204], [3.985, 2.53, 16.001], [9.349, 1.595, 23.405], [4.102, 9.429, 22.304], [0.603, 7.99, 23.828], [5.85, 1.594, 23.405], [0.643, 3.137, 18.55], [9.349, 6.845, 23.404], [4.103, 9.698, 20.154], [2.351, 8.312, 22.011], [7.599, 9.432, 22.307], [2.351, 6.842, 23.401], [4.082, 4.411, 20.112], [0.597, 5.549, 23.77], [0.6, 4.178, 22.302], [9.379, 5.817, 19.729], [7.595, 5.551, 23.777], [2.354, 0.55, 19.689], [0.629, 9.676, 20.18], [7.601, 2.744, 23.831], [8.395, 9.506, 13.608], [5.851, 3.064, 22.016], [5.822, 4.355, 18.205], [7.602, 7.993, 23.832], [4.1, 7.99, 23.83], [7.599, 4.181, 22.305], [7.728, 6.982, 19.658], [7.497, 8.504, 18.318], [5.802, 0.515, 19.677], [7.556, 1.667, 19.851], [2.35, 3.062, 22.01], [4.098, 2.741, 23.83], [5.993, 1.83, 15.872], [7.596, 0.302, 23.78], [9.338, 0.342, 21.82], [7.855, 8.499, 16.141], [7.604, 2.797, 16.492], [0.603, 2.74, 23.829], [2.346, 0.338, 21.819], [2.403, 5.845, 19.689], [2.307, 9.679, 18.196], [4.143, 6.931, 19.943], [4.026, 3.129, 18.428], [0.626, 4.443, 20.15], [9.288, 4.385, 18.333], [2.339, 7.195, 18.116], [0.601, 9.428, 22.303], [9.349, 8.316, 22.016], [5.846, 0.341, 21.82], [0.597, 0.299, 23.772], [4.1, 4.179, 22.303], [2.347, 5.587, 21.818], [0.544, 3.608, 16.323], [5.727, 1.843, 17.971], [5.851, 6.842, 23.404], [5.844, 5.59, 21.818], [5.865, 5.815, 19.611], [4.109, 1.729, 19.899], [9.371, 9.511, 18.332], [4.101, 0.299, 23.775], [0.599, 1.682, 20.015], [5.851, 8.315, 22.016], [7.536, 9.663, 20.118], [9.338, 5.591, 21.819], [7.608, 3.149, 18.481], [9.354, 0.511, 19.701], [9.35, 3.066, 22.016], [2.35, 1.592, 23.402], [0.68, 8.407, 18.553], [4.1, 5.548, 23.774], [2.295, 1.948, 18.166], [7.566, 4.484, 20.174], [0.584, 6.989, 19.994], [0.367, 1.927, 12.642], [1.783, 10.129, 10.734], [5.344, 4.941, 14.454], [9.935, 1.981, 15.771], [4.44, 4.89, 11.972], [-0.102, 5.544, 16.478], [2.362, 4.455, 18.208], [5.839, 7.174, 18.02], [0.321, 10.463, 12.472], [6.689, 6.844, 15.442], [3.327, 4.077, 14.06], [1.72, 2.065, 14.11], [6.746, 0.15, 15.309], [9.76, 7.031, 17.739], [6.534, 2.868, 14.244], [9.453, 1.897, 18.186], [2.855, 5.805, 12.879], [4.102, 8.37, 18.54]]}, "run_times": ["melt and quench of 2 cells with the learned potential PET-MAD, 64 runs (162 atoms): 2,800 to 8,957 s each on 4 vCPUs (AMD EPYC, Intel Xeon).", "r²SCAN relaxation, 122 runs (162 atoms): 133 to 1,452 s each on 16 vCPUs (AMD EPYC, Intel Xeon).", "HSE06 single point, 2 runs (162 atoms): 422 to 810 s each on 16 vCPUs (AMD EPYC, Intel Xeon)."]}